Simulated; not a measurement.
{"formula": "HoAuAl", "space_group": "Pnma", "property": "phonon-limited electrical resistivity", "method": {"name": "Harmonic phonons and their coupling to the electrons by linear response in r²SCAN, without spin–orbit coupling, and then the Boltzmann equation, whose result our own script scales to the converged plasma energy", "program": "our DFT code", "known_error": "In our tests it gave 0.35 to 1.6 times the measured resistivities of 37 compounds, and typically 0.85 times, but no crystal in those tests has 4f moments."}, "notes": ["The mesh of phonons stands for a supercell 12 Å wide. The electrons' smearing of 0.4 eV, with which the phonons were calculated, can hide a weak charge-density wave. For the sums over the Fermi surface, the phonons and their coupling were interpolated onto a much denser mesh.", "The resistivity that is given without an axis is the inverse of the conductivity's mean over directions, the mean free path is a mean too, and the plasma energy a root mean square.", "The mean free path isn't scaled to the converged plasma energy, and its convergence with the mesh for the Fermi surface wasn't checked. With an eighth of the points on the mesh for the Fermi surface, the resistivity comes out within 1%, and the wire's differs by under 1%. The full mesh's density of states is within 3% of the converged one. The phonons' own mesh wasn't refined. At q = (0, 0, 0.5), q = (0, 0.5, 0.5), q = (0.5, 0, 0.5) and q = (0.5, 0.5, 0.5) in the reciprocal axes of the cell that is given, where a distortion would double the primitive cell, the phonons are merely interpolated, so an instability there could be missed.", "The 4f moments of Ho, which would scatter the carriers too, are left out. Spin–orbit coupling is left out, which may matter with Au.", "In our tests on 20 superconductors, λ in r²SCAN was typically 1.5 times the value inferred from experiment.", "The remaining notes are on the crystal's structure and ground state.", "Ho is calculated as trivalent, with its 4f electrons held in the core, so their moment and levels are left out. Its PAW file is pslibrary's, regenerated with an added f projector that was set by agreement with VASP.", "The ground state's values with spin–orbit coupling are our DFT code's without it, plus the changes that VASP finds in r²SCAN, since our DFT code can't add it with our PAW files that hold 4f electrons in the core."], "caution": "Some of these results are doubtful; see the notes after them.", "values": {"resistivity_300K_microohm_cm": 41, "resistivity_by_axis_300K_microohm_cm": {"a": 67, "b": 26, "c": 52}, "resistivity_rise_300K_percent_per_K": 0.35, "resistivity_77K_microohm_cm": 7.8, "resistivity_of_8nm_wire_along_best_of_three_axes_300K_microohm_cm": 36, "current_weighted_mean_free_path_300K_nm": 5.3, "drude_lifetime_300K_fs": 9.0, "electronic_thermal_conductivity_by_wiedemann_franz_300K_W_per_m_K": 18, "plasma_energy_eV": 3.6, "plasma_energy_by_axis_eV": {"a": 2.8, "b": 4.6, "c": 3.2}, "root_mean_square_fermi_speed_1e6_m_per_s": 0.44, "states_of_both_spins_at_fermi_level_per_eV_per_atom": 0.53, "electron_phonon_coupling_lambda": 0.5, "transport_electron_phonon_coupling": 0.51, "phonon_energy_below_which_half_of_the_transport_coupling_lies_meV": 11, "phonon_energy_below_which_half_of_the_resistivity_at_77K_lies_meV": 9.7}, "structure": {"cell": {"a": 7.147, "b": 4.422, "c": 7.732}, "sites": [["Ho", "4c", 0.0084, 0.25, 0.1977], ["Au", "4c", 0.2858, 0.25, 0.9052], ["Al", "4c", 0.1727, 0.25, 0.5782]], "relaxed_in": "r²SCAN", "starting_structure": "a calculated one from the Materials Project"}, "ground_state": {"method": "r²SCAN", "program": "our DFT code", "energy_above_hull_meV_per_atom": 0, "magnetic_order_without_4f_moments": "none"}, "notes_on_the_results": {"notes": ["The density of states is averaged over much less than 0.1 eV, and a mean over that range differs from it.", "In μΩ cm, the resistivity is 1207 times the transport coupling, λ_tr, over the square of the plasma energy in eV, times 0.97 for how fully 300 K excites the phonons, and times 0.92 for the rest: the current favours the states that scatter least, and the bands change within kT of the Fermi level. The rise with temperature and the value at 77 K are by Ziman's formula, which at 77 K lay 10 to 80% above the full Boltzmann equation in our tests.", "The wire is a square one along b, the best of three directions at right angles, whose walls scatter every electron diffusely. Wires in other directions may differ: in our two tests on cubic metals, they gave up to 7% more in NiAl, and about twice as much in ReO₃."]}, "run_times": {"this_property": ["Our DFT code, r²SCAN single point, 2 runs (12 atoms): 9 s (54 k-points) and 25 s (360 k-points) on 4 vCPUs (AMD EPYC).", "Our DFT code, r²SCAN relaxation (12 atoms, 160 k-points, 4 steps): 10 s on 16 vCPUs (AMD EPYC).", "Our DFT code, r²SCAN DFPT electron–phonon coupling with its ground state, Boltzmann resistivity and Eliashberg equations (12 atoms, 216 k-points, 8-point q-mesh, 4,096-point fine k- and q-mesh): 75 min on 60 vCPUs (Intel Xeon).", "Together these used 75 vCPU-hours."]}}